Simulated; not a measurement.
{"formula": "Y2MgIrO6", "space_group": "R3", "property": "effective masses", "method": {"name": "r²SCAN without spin–orbit coupling or phonons, as the bare bands' conductivity masses, averaged over each edge's carriers at 300 K", "program": "The DFT code and BoltzTraP2 26.3.1"}, "notes": ["A carrier's mass is the harmonic mean over directions.", "The distance to the next band is the least at one k-point, among the states within 0.1 eV of the edge.", "The masses are averaged over magnetic domains.", "Spin–orbit coupling on its heavy atoms can change the masses markedly.", "The moments are held in their order, which a real crystal may have lost at 300 K. Another order, even of nearly the same energy, can halve or double a heavy mass.", "The remaining notes are on the crystal's structure and ground state.", "The ground state's two gaps alone don't show whether spin–orbit coupling has inverted the bands.", "The magnetic orders were compared without spin–orbit coupling, which is strong on Ir, and can change which is lowest.", "r²SCAN can choose the wrong magnetic order, or give one to a crystal that really has none."], "caution": "Some of these results are doubtful; see the notes after them.", "structure": {"cell": {"a": 5.491, "c": 13.673}, "sites": [["Y", "3a", 0, 0, 0], ["Y", "3a", 0, 0, 0.4973], ["Mg", "3a", 0, 0, 0.2246], ["Ir", "3a", 0, 0, 0.718], ["O", "9b", 0.0675, 0.345, 0.7938], ["O", "9b", 0.0702, 0.7181, 0.2953]], "relaxed_in": "r²SCAN", "starting_structure": "a calculated one from the Alexandria database"}, "values": {"electron_mass_mₑ": 8.6, "electron_masses_by_direction_mₑ": {"in the ab plane": 7.5, "along c": 12}, "electron_density_of_states_mass_mₑ": 9.2, "effective_density_of_conduction_states_at_300_K_per_cm3": 7e+20, "distance_to_the_next_conduction_band_of_its_spin_eV": 2.64, "hole_mass_mₑ": 3.9, "hole_masses_by_direction_mₑ": {"in the ab plane": 4.6, "along c": 3.0}, "hole_density_of_states_mass_mₑ": 3.6, "effective_density_of_valence_states_at_300_K_per_cm3": 1.7e+20, "distance_to_the_next_valence_band_of_its_spin_eV": 0.08}, "ground_state": {"method": "r²SCAN", "program": "dft", "energy_above_hull_meV_per_atom": 95, "magnetic_order": "antiferromagnetic"}, "notes_on_the_results": {"notes": ["The gap of these bands, 0.25 eV, is well under HSE06's, 1.54, but HSE06 can overstate the gaps of such compounds, so either may be the nearer.", "The real crystal may be a metal, without these band edges.", "The magnetic cell is twice as large as the crystal's primitive cell. That folds the bands, so the next band can be the same one, brought from another wavevector.", "The remaining notes are on the crystal's structure and ground state.", "Another structure of this formula, one built by analogy with a form of Pr₂MgIrO₆, in space group P2_1/c, lies 63 meV per atom below the crystal.", "In its magnetic order, a distortion strains the crystal by up to 1.3% and shifts atoms by up to 0.04 Å, which is averaged out in the structure that is given.", "Without a U, the gap in r²SCAN of a compound with moments on an open d shell can be several times too narrow."], "on_the_method": {"known_error": "We have no test on magnets or on bands as narrow as its electrons' and holes', whose masses depend strongly on the functional, and whose real carriers often hop as small polarons."}}, "run_times": {"this_property": ["r²SCAN single point with band energies, 4 runs (20 atoms, 200 k-points, spin-polarised): from 1.7 min (bands at 132 k-points) to 2.8 min (bands at 320 k-points) on 16 vCPUs (Intel Xeon), summing to 10 min.", "BoltzTraP2, band interpolation and Boltzmann transport (20 atoms, 10 bands, 396 irreducible k-points): 5 s on 4 vCPUs (AMD EPYC).", "Together these used 2.7 vCPU-hours."]}}